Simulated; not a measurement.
{"formula": "Ni4Pt3Zn", "space_group": "C2", "property": "electric field gradients and quadrupole couplings", "method": {"name": "r²SCAN", "program": "our DFT code", "known_error": "These runs use our DFT code's usual PAW data, as the ground state did."}, "notes": ["The gradients are for atoms at rest. Vzz is the tensor's principal value of largest size. A coupling is the size of eQVzz/h, for the isotope's tabulated quadrupole moment Q (Stone, IAEA, INDC(NDS)-0833, 2021). A site's number counts its element's sites in the structure's order.", "Spin–orbit coupling is left out, which can move the gradients at and beside Pt. In our tests it moved some heavy elements' by next to nothing, and Bi's in Bi₂Se₃ by over half.", "The gradients are those of the magnetic state, whose order, uneven filling of the orbitals or slight distortion can give a site a gradient or an asymmetry that the structure's symmetry forbids. Where it makes a site's atoms differ, the largest is given. An NQR line leaves out the hyperfine field of that order, which would split it.", "The remaining notes are on the crystal's structure and ground state.", "r²SCAN can give a metal moments that are too large, or that the real one lacks, and can choose the wrong order."], "caution": "Some of these results are doubtful; see the notes after them.", "structure": {"cell": {"a": 8.94, "b": 4.554, "c": 5.244, "beta": 105.71}, "sites": [["Ni", "4c", 0.0043, 0, 0.24], ["Ni", "4c", 0.2468, 0.8385, 0.1201], ["Pt", "2a", 0, 0.5065, 0], ["Pt", "4c", 0.2381, 0.8406, 0.6285], ["Zn", "2b", 0, 0.4837, 0.5]], "relaxed_in": "r²SCAN", "starting_structure": "a calculated one from the Alexandria database"}, "values": {"sites": {"Ni1": {"Vzz_1e21_V_per_m2": -2.69, "asymmetry": 0.28, "isotope": "61Ni", "quadrupole_coupling_size_MHz": 10.5, "highest_NQR_line_MHz": 5.33}, "Ni2": {"Vzz_1e21_V_per_m2": 1.21, "asymmetry": 0.39, "isotope": "61Ni", "quadrupole_coupling_size_MHz": 4.76, "highest_NQR_line_MHz": 2.44}, "Pt1": {"Vzz_1e21_V_per_m2": -5.9, "asymmetry": 0.88, "Vzz_axis": "at 77° to its shortest bond (to Ni)"}, "Pt2": {"Vzz_1e21_V_per_m2": 4.44, "asymmetry": 0.57, "Vzz_axis": "at 29° to its shortest bond (to Ni)"}, "Zn": {"Vzz_1e21_V_per_m2": 1.78, "asymmetry": 0.76, "isotope": "67Zn", "quadrupole_coupling_size_MHz": 5.26, "highest_NQR_line_MHz": 1.45}}}, "ground_state": {"method": "r²SCAN", "program": "our DFT code", "energy_above_hull_meV_per_atom": 90, "magnetic_order": "ferromagnetic"}, "notes_on_the_results": {"notes": ["By Löwdin's projections in our DFT code, Pt1's d orbitals hold 9.14 electrons, and dxy + dx²−y² − (dxz + dyz)/2 − dz² is +0.04, with z along the axis of Vzz; Pt2's d orbitals hold 9.10 electrons, and dxy + dx²−y² − (dxz + dyz)/2 − dz² is −0.04, with z along the axis of Vzz. These counts move charge from anions to cations, so they compare only between sites with like neighbours, and to about 0.03 electron. A positive imbalance makes Vzz more positive, but uneven p orbitals, which aren't counted, often outweigh it.", "The gradient at Pt1 and Pt2 is what is left of large parts that cancel.", "The gradient at Ni1 and Ni2 is less sure than the known error says. In our repeats of gradients over 0.3 × 10²¹ V/m² that passed our other checks, our DFT code's and VASP's sizes differed by over a quarter at 17 of 48 sites of Ni, against 4% of the sites of most other elements.", "At Ni1, Ni2 and Zn, a coarser mesh of k-points may change the gradient by up to a quarter, or by 0.04 × 10²¹ V/m² where it is small.", "We haven't compared a gradient at Pt1 and Pt2 with measurement, so the known error doesn't cover it.", "Where the asymmetry is near 1, Vzz's sign and axis say little."]}, "run_times": {"this_property": ["Our DFT code, r²SCAN single point with electric field gradients (8 atoms, 3,888 k-points, spin-polarised): 3.8 min on 16 vCPUs (Intel Xeon).", "Our DFT code, r²SCAN single point with electric field gradients on a coarser k-mesh as a check (8 atoms, 1,944 k-points, spin-polarised): 5.9 min on 16 vCPUs (Intel Xeon).", "Our DFT code, r²SCAN single point (8 atoms, 968 k-points, spin-polarised): 3.8 min on 16 vCPUs (Intel Xeon).", "Together these used 3.6 vCPU-hours."]}}